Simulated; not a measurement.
{"formula": "Ba2Ag3ZnSn4", "space_group": "P-4m2", "property": "plasma frequency and Fermi velocity", "method": {"name": "r²SCAN", "program": "The DFT code and BoltzTraP2 26.3.1", "known_error": "In our tests on 28 metals, its plasma frequencies missed the measured ones by 13% in the median and were mostly too high, most of all in the magnets Fe and FeSn, at 1.7 and 2.6 times the measured."}, "notes": ["BoltzTraP2 interpolated the bands from 216 irreducible k-points. The sums over the Fermi surface are at 300 K, without spin–orbit coupling. The plasma frequency is Drude's, unscreened. All electrons are taken to have one mean free path λ, which isn't calculated. Correlations that make electrons heavier are left out."], "structure": {"cell": {"a": 4.758, "c": 11.708}, "sites": [["Ba", "2g", 0, 0.5, 0.2429], ["Ag", "1a", 0, 0, 0], ["Ag", "2g", 0, 0.5, 0.6363], ["Zn", "1b", 0.5, 0.5, 0], ["Sn", "1c", 0.5, 0.5, 0.5], ["Sn", "1d", 0, 0, 0.5], ["Sn", "2g", 0, 0.5, 0.8739]], "relaxed_in": "r²SCAN", "starting_structure": "a calculated one from the Alexandria database"}, "values": {"plasma_frequency_eV": 4.5, "rms_fermi_velocity_1e5_m_per_s": 7.16, "resistivity_times_mean_free_path_1e-16_ohm_m2": 18.2, "lowest_plasma_frequency_eV": 2.99, "highest_plasma_frequency_eV": 5.09, "resistivity_times_mean_free_path_along_best_axis_1e-16_ohm_m2": 14.4, "resistivity_times_mean_free_path_along_worst_axis_1e-16_ohm_m2": 38.6}, "ground_state": {"method": "r²SCAN", "program": "dft", "energy_above_hull_meV_per_atom": 16, "magnetic_order": "none"}, "notes_on_the_results": {"notes": ["The plasma frequency is 5.09 eV in the ab plane and 2.99 along c, with a root mean square of 4.50. On their own k-mesh, these sums have 0.40 states per eV and atom at the Fermi level.", "The resistivity times λ is 14.4 × 10⁻¹⁶ Ω m² in the ab plane and 38.6 along c, with a harmonic mean of 18.2."]}, "run_times": {"this_property": ["r²SCAN single point with band energies (10 atoms, 192 k-points, bands at 40 k-points): 38 s on 4 vCPUs (AMD EPYC).", "r²SCAN single point with band energies, 4 runs (10 atoms, 192 k-points): from 17 s (bands at 90 k-points) to 55 s (bands at 320 k-points) on 16 vCPUs (AMD EPYC), summing to 2.1 min.", "BoltzTraP2, band interpolation and Boltzmann transport, 3 runs (10 atoms, 5 bands): from 4 s (40 irreducible k-points) to 4 s (216 irreducible k-points) on 4 vCPUs (AMD EPYC), summing to 12 s.", "Together these used 37 vCPU-minutes."]}}